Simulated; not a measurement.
{"formula": "Ca11Si4O18S", "space_group": "I4/mmm", "property": "effective masses", "method": {"name": "r²SCAN without spin–orbit coupling or phonons, as the bare bands' conductivity masses, averaged over each edge's carriers at 300 K", "program": "The DFT code and BoltzTraP2 26.3.1", "known_error": "In our tests against HSE06 with spin–orbit coupling, r²SCAN's mean masses were 8% off for the electrons of 12 semiconductors and 13% off for the holes of nine, which were mostly too light."}, "notes": ["A carrier's mass is the harmonic mean over directions.", "The distance to the next band is the least at one k-point, among the states within 0.1 eV of the edge.", "Values are capped at 50 mₑ. A heavier mass is only rough, and the interpolation's noise can make it far too light.", "Coordinates of k are in the reciprocal axes of the conventional cell.", "The remaining notes are on the crystal's structure and ground state.", "A measured crystal that otherwise matches it is reported with a distortion to a lower symmetry, which the calculated one lacks.", "The gap in r²SCAN is typically 20 to 30% too narrow, by our tests."], "caution": "Some of these results are doubtful; see the notes after them.", "structure": {"cell": {"a": 10.425, "c": 8.829}, "sites": [["Ca", "2a", 0, 0, 0], ["Ca", "4c", 0, 0.5, 0], ["Ca", "16n", 0, 0.2492, 0.3011], ["Si", "8h", 0.2107, 0.2107, 0], ["O", "4d", 0, 0.5, 0.25], ["O", "16l", 0.1813, 0.3642, 0], ["O", "16m", 0.1446, 0.1446, 0.149], ["S", "2b", 0, 0, 0.5]], "relaxed_in": "r²SCAN", "starting_structure": "a measured one from the Crystallography Open Database"}, "values": {"electron_mass_mₑ": 0.48, "electron_masses_by_direction_mₑ": {"in the ab plane": 0.46, "along c": 0.53}, "electron_density_of_states_mass_mₑ": 0.48, "effective_density_of_conduction_states_at_300_K_per_cm3": 8.2e+18, "conduction_bottom_at": "Γ", "distance_to_the_next_conduction_band_eV": 1.08, "hole_mass_mₑ": 1.5, "hole_masses_by_direction_mₑ": {"in the ab plane": "over 50", "along c": 0.51}, "hole_density_of_states_mass_mₑ": 5.9, "effective_density_of_valence_states_at_300_K_per_cm3": 3.6e+20, "valence_top_at": "zone-boundary point k = (1, 0, 0)", "distance_to_the_next_valence_band_eV": 0.02}, "ground_state": {"method": "r²SCAN", "program": "dft", "energy_above_hull_meV_per_atom": 21, "magnetic_order": "none"}, "notes_on_the_results": {"notes": ["Holes, whose edge lies at the zone-boundary point k = (1, 0, 0): 58 mₑ in the ab plane and 0.51 along c, with a harmonic mean of 1.51. Their density-of-states mass, with all bands and valleys, is 5.86 mₑ. At the edge's own wavevector, the next band lies 0.15 eV lower. Among the states within 0.1 eV of the edge, that vertical distance falls to about 0.02 eV.", "HSE06 puts the valence top at Γ, so the holes' masses may differ from these.", "The remaining notes are on the crystal's structure and ground state.", "The crystal's relaxation began in space group I-4m2 with 34 atoms in the primitive cell, and ended within 0.03 Å of the higher symmetry of space group I4/mmm."]}, "run_times": {"this_property": ["r²SCAN single point with band energies, 6 runs (34 atoms, 3×3×3 k-mesh): from 9 s (bands at 18 k-points) to 48 s (bands at 320 k-points) on 16 vCPUs (AMD EPYC), summing to 2.4 min.", "BoltzTraP2, band interpolation and Boltzmann transport (34 atoms, 5 bands, 379 irreducible k-points): 9 s on 4 vCPUs (AMD EPYC).", "Together these used 40 vCPU-minutes."]}}